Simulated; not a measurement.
{"formula": "Mg2MnSbO6", "space_group": "P1", "property": "relaxed structure and formation energy", "method": {"name": "r²SCAN+U (U = 1.7 eV on Mn)", "program": "dft", "known_error": "On oxides and halides with a U in our tests, it missed measured formation enthalpies by 0.03 eV per atom and volumes by 1% on average. Its competing phases and elements may have used any of our builds. Put on one zero, their energies agreed within 0.13 meV per atom in nine of ten, but about one magnetic run in fifty ended in another state."}, "notes": ["A learned potential took the relaxation's first steps, and DFT finished it. No distortion of lower symmetry was looked for, except any that an order of spins or orbitals brings, so the crystal may be unstable against one.", "The values with spin–orbit coupling rest on a further run, with no atom moved and the spins started along c. All the others leave it out.", "The hull is built from a list of measured and predicted phases of these elements, in the same method. Most of those were relaxed by a learned potential and then loosely by DFT, which in a few left the potential's cell as it was.", "The energies of the metals with a U, and of O₂, F₂ and Cl₂, each have a shift that is fitted to measured formation enthalpies.", "A label such as Mg1 counts that element's sites, in the structure's order.", "The formation energy is relative to hcp Mg, Mn's fitted energy, rhombohedral Sb and O₂'s fitted energy.", "Its gap is called direct or indirect in the zone of the magnetic cell, which is twice as large as the crystal's primitive cell and folds its bands.", "In our tests on oxides, the gap in r²SCAN with a U missed measured ones by 0.5 eV on average, and was about as often too wide as too narrow.", "r²SCAN+U can choose the wrong magnetic order, or give one to a crystal that really has none."], "caution": "Some of these results are doubtful; see the notes after them.", "values": {"formation_energy_eV_per_atom": -2.327, "energy_above_hull_meV_per_atom": 30, "band_gap_eV": 1.48, "gap_is_direct": false, "least_direct_gap_eV": 1.51, "density_g_per_cm3": 5.03, "volume_Å3_per_atom": 10.61, "magnetic_order": "antiferromagnetic", "kind_of_order_is_decided_in_this_method": true, "net_moment_μB_per_formula_unit": 0.0, "formation_energy_with_spin_orbit_eV_per_atom": -2.323, "band_gap_with_spin_orbit_eV": 1.48, "dimensions_of_bonding": 3, "is_polar": true, "nearest_neighbours_Å": {"Mn–O": 1.91, "Sb–O": 1.93, "Mg–O": 2.0}, "neighbours": {"Mg1 and Mg2": "6 O at 2.00 to 2.34 Å [MgO₆ octahedron, uneven bonds, angles 74 to 109°]", "Mn": "6 O at 1.91 to 2.31 Å [MnO₆ octahedron, uneven bonds, angles 79 to 101°]", "Sb": "6 O at 1.93 to 2.05 Å [SbO₆ octahedron, angles 81 to 100°]", "O1, O2 and O3": "1 Sb at 1.98 to 2.05 Å, 1 Mn at 1.93 to 2.01 Å and 2 Mg at 2.03 to 2.24 Å", "O4": "1 Mn at 1.91 Å, 2 Mg at 2.04 and 2.34 Å and 1 Sb at 2.04 Å", "O5 and O6": "1 Sb at 1.93 to 1.99 Å, 2 Mg at 2.00 to 2.12 Å and 1 Mn at 2.16 to 2.31 Å"}, "shortest_distances_of_other_pairs_Å": {"Mg–Sb": 2.88, "Mg–Mn": 2.88, "Mg–Mg": 3.67, "Mn–Sb": 3.67}, "lowest_mixture_of_other_formulas": [{"formula": "Mg4Sb2O9", "space_group": "P-3c1", "share_of_atoms": 0.5, "formation_energy_eV_per_atom": -2.464, "structure_is_from": "Alexandria"}, {"formula": "MgMn2O4", "space_group": "I4_1/amd", "share_of_atoms": 0.35, "formation_energy_eV_per_atom": -2.335, "structure_is_from": "the Materials Project"}, {"formula": "MgSb2O6", "space_group": "P4_2/mnm", "share_of_atoms": 0.15, "formation_energy_eV_per_atom": -2.053, "structure_is_from": "the Materials Project"}], "energy_above_that_mixture_meV_per_atom": 30}, "structure": {"cell": {"a": 5.055, "b": 5.168, "c": 5.387, "alpha": 62.7, "beta": 89.8, "gamma": 61.85}, "sites": [["Mg", "1a", 0, 0, 0], ["Mg", "1a", 0.489, 0.0121, 0.4915], ["Mn", "1a", 0.2791, 0.4364, 0.8679], ["Sb", "1a", 0.7853, 0.427, 0.3775], ["O", "1a", 0.0717, 0.2542, 0.1622], ["O", "1a", 0.1757, 0.2538, 0.6681], ["O", "1a", 0.4016, 0.5271, 0.1578], ["O", "1a", 0.5609, 0.5343, 0.6638], ["O", "1a", 0.6958, 0.8909, 0.1874], ["O", "1a", 0.8801, 0.9565, 0.654]], "relaxed_in": "r²SCAN+U (U = 1.7 eV on Mn)", "before_relaxation": {"source": "a calculated one from the Alexandria database", "space_group": "P1", "cell": {"a": 5.128, "b": 5.233, "c": 5.461, "alpha": 62.66, "beta": 89.82, "gamma": 61.78}, "sites": [["Mg", "1a", 0, 0, 0], ["Mg", "1a", 0.4894, 0.0126, 0.4914], ["Mn", "1a", 0.2796, 0.4366, 0.8671], ["Sb", "1a", 0.7856, 0.427, 0.3773], ["O", "1a", 0.0729, 0.252, 0.1633], ["O", "1a", 0.1761, 0.2511, 0.6687], ["O", "1a", 0.4008, 0.5264, 0.1597], ["O", "1a", 0.5639, 0.5341, 0.6642], ["O", "1a", 0.695, 0.8928, 0.1864], ["O", "1a", 0.8806, 0.9557, 0.6545]]}}, "notes_on_the_results": {"notes": ["Through its 6 O, Mg1 shares a face with 1 Sb, edges with 3 Mn, and corners with 6 Mg (Mg–O–Mg 122 to 131°) and 3 Sb. Through its 6 O, Mg2 shares a face with 1 Mn, edges with 3 Sb, and corners with 6 Mg (Mg–O–Mg 122 to 131°) and 3 Mn. Through its 6 O, Mn shares a face with 1 Mg, edges with 3 Mg, and corners with 3 Mg and 6 Sb. Through its 6 O, Sb shares a face with 1 Mg, edges with 3 Mg, and corners with 3 Mg and 6 Mn.", "Learned potentials relaxed some other structures of this formula and put them higher, and DFT didn't calculate them, so one may still be lower. The nearest is in space group P2_1/m, and is estimated to lie about 55 meV per atom higher.", "The relaxed crystal is itself among the listed phases, one from Alexandria.", "Occupations of the d shells' natural orbitals, out of 1 for each spin, with U = 1.7 eV on Mn: Mn, majority 1.00 × 2, 0.99, 0.98, 0.45 and minority 0.24, 0.14, 0.08, 0.06 × 2.", "The electrons with a U may settle in several states, and this is the lowest that a search found in this cell."]}, "run_times": {"relaxation_and_ground_state": ["The learned potential PET-OMat, first guess at the structure, which DFT may not use (10 atoms): 14 s on 4 vCPUs (Intel Xeon).", "r²SCAN+U single point, 9 runs (spin-polarised): from 13 s (10 atoms, 100 k-points) to 35 s (20 atoms, 24 k-points, light settings) on 4 vCPUs, summing to 2.8 min.", "r²SCAN+U single point, 8 runs (spin-polarised): from 7 s (20 atoms, 45 k-points, light settings) to 24 s (10 atoms, 392 k-points) on 16 vCPUs (AMD EPYC), summing to 88 s.", "r²SCAN+U single point (20 atoms, 196 k-points, spin-polarised): 4 s on one H100 GPU.", "r²SCAN+U search for the lowest filling of the orbitals, 2 runs (spin-polarised, light settings): 10 s (10 atoms, 3×3×3 k-mesh) and 24 s (20 atoms, 18 k-points) on 4 vCPUs.", "r²SCAN+U relaxation (10 atoms, 100 k-points, spin-polarised, 7 steps): 14 s on 16 vCPUs (AMD EPYC).", "r²SCAN+U single point with band energies, 3 runs (20 atoms, spin-polarised): from 27 s (32 k-points, bands at 14 k-points) to 3.3 min (196 k-points, bands at 134 k-points) on 4 vCPUs (Intel Xeon), summing to 6.2 min.", "r²SCAN+U+SOC single point with band energies (20 atoms, 32 k-points, bands at 14 k-points): 75 s on 16 vCPUs (AMD EPYC).", "Together these used 86 vCPU-minutes and 4 s of an H100."]}}